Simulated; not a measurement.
{"formula": "ZrRh3B", "space_group": "Pm-3m", "property": "surface energy and work function", "of": {"face": "(1 0 0)", "terminations": ["ZrRh, with Rh2B at 2.05 Å beneath it as cut", "Rh2B, with ZrRh at 2.06 Å beneath it as cut"]}, "method": {"name": "r²SCAN on a slab", "program": "dft", "known_error": "In our r²SCAN tests, work functions were 0.2 eV too low on average and up to 0.7 (37 faces of 16 crystals), and five elements' mean surface energies within 21% of measurement; compounds' are untested."}, "notes": ["The surface stress is rough: in our test on one face of a metal, it went from 0.8 to 1.9 N/m with the mesh and the thickness.", "The cut breaks 23.7 Rh–Rh (2.91 Å), 23.7 Zr–Rh (2.91 Å) and 5.9 Rh–B (2.06 Å) bonds per nm², for the two new faces together.", "The slab's two sides differ, so its energy and stress are their means, and any pair of numbers is in the order of the terminations.", "The slab is bare and stoichiometric. A learned potential (PET-OMat) chose its cut and starting positions, from which r²SCAN relaxed it, with its middle held. A reconstruction may have been missed, and no other thickness was tried."], "structure": {"cell": {"a": 4.11}, "sites": [["Zr", "1a", 0, 0, 0], ["Rh", "3c", 0, 0.5, 0.5], ["B", "1b", 0.5, 0.5, 0.5]], "relaxed_in": "r²SCAN", "starting_structure": "a calculated one from the Materials Project", "slab": {"atoms": 20, "thickness_A": 16.4, "surface_cell": {"a": 4.11, "b": 4.11, "gamma": 90.0}}}, "values": {"mean_surface_energy_J_per_m2": 2.24, "work_function_eV": [4.26, 5.44], "mean_tensile_surface_stress_averaged_over_directions_N_per_m": 2.7, "outer_atoms_move_out_from_slab_middle_A": [{"Zr": -0.19, "Rh": -0.01}, {"Rh": -0.17, "B": 0.2}]}, "ground_state": {"method": "r²SCAN", "program": "dft", "energy_above_hull_meV_per_atom": 36, "magnetic_order": "none"}, "notes_on_the_results": {"notes": ["Another cut of this face gives 2.29 J/m²."]}, "run_times": {"this_property": ["The learned potential PET-OMat, first guess at the structure, which DFT may not use (5 atoms): 10 s on 4 vCPUs (AMD EPYC).", "The learned potential PET-OMat, screening and relaxations of candidate slabs, 3 runs (at most 112 atoms): from 40 s (1 face) to 2.2 min (7 faces) on 16 vCPUs (AMD EPYC), summing to 4.0 min.", "r²SCAN relaxation in a fixed cell, 2 runs (cell with vacuum): 33 s (20 atoms, 81 k-points, 6 steps) and 2.9 min (40 atoms, 45 k-points, 5 steps) on 4 vCPUs.", "r²SCAN relaxation in a fixed cell, 2 runs (cell with vacuum, 7 steps): 79 s (50 atoms, 35 k-points) and 83 s (60 atoms, 28 k-points) on 16 vCPUs.", "r²SCAN single point, 4 runs: from 20 s (20 atoms, 196 k-points, cell with vacuum) to 1.7 min (60 atoms, 60 k-points, cell with vacuum) on 16 vCPUs (AMD EPYC), summing to 3.9 min.", "r²SCAN single point, 3 runs: from 10 s (5 atoms, 3,136 k-points) to 1.7 min (10 atoms, 1,610 k-points) on 4 vCPUs, summing to 2.4 min.", "r²SCAN single point (50 atoms, 70 k-points, cell with vacuum): 4 s on one H100 GPU.", "r²SCAN relaxation in a fixed cell, 2 runs (cell with vacuum): 27 s (30 atoms, 49 k-points, 5 steps) and 44 s (25 atoms, 63 k-points, 6 steps) on 16 vCPUs (AMD EPYC).", "r²SCAN single point, 2 runs (cell with vacuum): 28 s (30 atoms, 100 k-points) and 50 s (25 atoms, 140 k-points) on 16 vCPUs (AMD EPYC).", "r²SCAN single point, 2 runs (5 atoms): 28 s (2,800 k-points) and 34 s (3,220 k-points) on 4 vCPUs (AMD EPYC).", "Together these used 4.0 vCPU-hours and 4 s of an H100.", "These runs were for 6 cuts of its faces together."]}}